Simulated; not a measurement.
{"formula": "Cu2Pd3O8", "space_group": "C2/m", "property": "magnetic ground state among collinear orders", "method": {"name": "r²SCAN", "program": "dft", "known_error": "On insulators without a U in our tests, it told rightly whether a magnet has a net moment or is an antiferromagnet in 124 of 135, missed measured ordered moments by 0.4 μB on average, and gave an order to 9 of 22 that really have none. Its competing phases and elements may have used any of our builds. Put on one zero, their energies agreed within 0.13 meV per atom in nine of ten, but about one magnetic run in fifty ended in another state."}, "notes": ["The moments are spins alone, and a site's is that within a sphere whose radius is about 0.4 of its atom's shortest bond.", "r²SCAN binds monovalent Cu in oxides too weakly against divalent Cu and the metal, by about 0.1 eV for each Cu atom in our test against measurement. So it makes Cu₂O unstable against CuO and Cu, though the real one is stable."], "caution": "Some of these results are doubtful; see the notes after them.", "values": {"magnetic_order": "antiferromagnetic", "kind_of_order_is_decided_in_this_method": true, "net_moment_μB_per_formula_unit": 0.0, "site_moments_μB": {"Cu": [0.6, -0.6]}, "list_of_orders": [{"order": "the ground state's order (spins opposed in all of the Cu–Cu pairs at 3.12 Å, all at 3.95 Å and none at 5.21 Å)", "energy_meV_per_magnetic_atom": -42}, {"order": "spins opposed in all of the Cu–Cu pairs at 3.12 Å, none at 3.95 Å and all at 5.21 Å", "energy_meV_per_magnetic_atom": -42}, {"order": "spins opposed in all of the Cu–Cu pairs at 3.12 Å, none at 3.95 Å and none at 5.21 Å", "energy_meV_per_magnetic_atom": -37}, {"order": "spins opposed in half of the Cu–Cu pairs at 3.12 Å, all at 3.95 Å and none at 5.21 Å", "energy_meV_per_magnetic_atom": -20}, {"order": "parallel spins", "energy_meV_per_magnetic_atom": 0}]}, "structure": {"cell": {"a": 9.577, "b": 5.848, "c": 5.211, "beta": 100.85}, "sites": [["Cu", "4i", 0.2874, 0, 0.9378], ["Pd", "2a", 0, 0, 0], ["Pd", "4h", 0, 0.2531, 0.5], ["O", "4i", 0.1083, 0, 0.3631], ["O", "4i", 0.3927, 0, 0.6281], ["O", "8j", 0.1267, 0.2303, 0.86]], "relaxed_in": "r²SCAN", "starting_structure": "a calculated one from the Alexandria database"}, "ground_state": {"method": "r²SCAN", "program": "dft", "energy_above_hull_meV_per_atom": 45}, "notes_on_the_results": {"notes": ["By their coarse meshes of k-points, the list's energies can be several meV off.", "Spins are opposed in all of the Cu–Cu pairs at 3.11 Å and in all at 4.00 Å. The spins form alternating (110) layers, 2.1 to 2.9 Å apart.", "This is the lowest state found from 13 collinear starts. The list's distances and energies, per Cu, are from rougher runs with fewer k-points, on the structure relaxed from parallel spins. With the two compared states relaxed and with the full k-points, this state lies 49 meV per Cu below parallel spins. The list leaves out further states, from −16.3 up. In the list, the state at 0 is a metal.", "Without a U, the gap in r²SCAN of a compound with moments on an open d shell can be several times too narrow."]}}